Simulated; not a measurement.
{"formula": "ScHfZr4", "space_group": "Immm", "property": "orbital make-up of the electronic states", "method": {"name": "r²SCAN, with Löwdin's projections of the states", "program": "our DFT code", "known_error": "In our tests on 61 crystals, our DFT code and VASP agreed within 0.05 eV on a centre and 1 point on a share nine times in ten, but another choice of orbitals often changes a share by 10 to 60% of itself, and typically moves a centre by 0.1 eV, or by 0.3 for an early metal's d and 0.7 for a metal's p."}, "notes": ["Our DFT code projects the states on free atoms' orbitals, made orthogonal by Löwdin's method, and our own script averages over energy, so counts and shares are approximate.", "A shell's centre is the mean energy of the middle 80% of its filled states, over all its element's atoms, and its marks are the means around their 10% and 90% points. Its count includes its share of the bonds, so a formally empty shell has one too.", "Energies are from the Fermi level, and states are counted down to −17 eV. A shell may have gaps between its marks, so its centre is a mean and needn't be a level. Weight in a distant band can pull a mark far out, and the centre too.", "Densities of states are of both spins, and are converged to about 5%, except beside narrow peaks and in dips. Those at the Fermi level are averaged over about 0.1 eV, so beside a steep edge they take in its tail.", "The rest of the states lies in shells that aren't named, such as most elements' outer s, or in no orbital, as between the atoms. Most metals' empty p shells aren't projected on, so their neighbours' counts and shares take in part of that weight.", "The d shell of Sc is wide enough to take in part of the neighbours' states, so its weight in the filled states and at the Fermi level can be too high.", "These states are calculated without spin–orbit coupling, which would split Hf 5d."], "structure": {"cell": {"a": 4.997, "b": 6.308, "c": 8.651}, "sites": [["Sc", "2a", 0, 0, 0], ["Hf", "2d", 0.5, 0, 0.5], ["Zr", "8l", 0, 0.2494, 0.3336]], "relaxed_in": "r²SCAN", "starting_structure": "a calculated one from the Open Quantum Materials Database"}, "values": {"filled_shells": {"Sc 3d": {"electrons_per_atom": 1.7, "centre_eV": -1.23, "lower_mark_eV": -2.4, "upper_mark_eV": -0.3}, "Hf 5d": {"electrons_per_atom": 2.8, "centre_eV": -1.43, "lower_mark_eV": -2.5, "upper_mark_eV": -0.5}, "Zr 4d": {"electrons_per_atom": 3.3, "centre_eV": -1.28, "lower_mark_eV": -2.6, "upper_mark_eV": -0.3}}, "states_at_the_fermi_level_per_eV_per_atom": 0.5, "mean_states_per_eV_per_atom_in_ranges_from_the_fermi_level": {"−1.5 to 0 eV": 1.29, "−0.3 to 0 eV": 0.78, "0 to 0.3 eV": 0.48, "0 to 1.5 eV": 1.03}, "shares_at_the_fermi_level_percent": {"Zr 4d": 70, "Hf 5d": 10, "Sc 3d": 8, "the rest": 12}, "states_at_the_fermi_level_per_eV_per_atom_of_its_element": {"Sc 3d": 0.25, "Hf 5d": 0.3, "Zr 4d": 0.52}}, "ground_state": {"method": "r²SCAN", "program": "our DFT code", "energy_above_hull_meV_per_atom": 0, "magnetic_order": "none"}, "notes_on_the_results": {"notes": ["Within 1.5 eV of the Fermi level the density of states, per eV and atom and averaged over about 0.1 eV, is highest (1.74) at −0.60 eV. It stays above half of that from −2.23 to −0.18 eV, which reaches beyond those 1.5 eV. Within 1.5 eV of the Fermi level it is lowest (0.47) at +0.05 eV."]}, "run_times": {"this_property": ["Our DFT code, r²SCAN single point with density of states (6 atoms, 9×9×9 k-mesh, 17×17×17 k-mesh for the density of states): 31 s on 16 vCPUs (AMD EPYC)."]}}